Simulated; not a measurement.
{"material": "Ba₀.₅Sr₀.₅HfO₃/PbSnO₃ on PrScO₃(001)", "family": "junctions of perovskite oxides", "design": {"substrate": "PrScO3", "face": "001", "first": "Ba0.5Sr0.5HfO3", "second": "PbSnO3"}, "junction": "Ba₀.₅Sr₀.₅HfO₃/PbSnO₃ on PrScO₃(001)", "structure": "perovskite", "substrate": "PrScO₃", "face": "(001)", "method": {"program": "dft", "version": "0.2.0 for most permittivities and relaxations of superlattices", "settings": "PAW at 520 eV. Each layer is relaxed in r²SCAN as a strained bulk crystal. Its band edges are those of a dielectric-dependent hybrid, which is PBE0 with its share of exact exchange set once to the inverse of the layer's electronic permittivity in r²SCAN. r²SCAN adds the shifts from a finer k-mesh and from spin–orbit coupling. The potentials at the atoms of an r²SCAN superlattice line up the two layers, whose middles are held while the interfaces relax, and the barriers are the mean of its two interfaces'."}, "check_against_measurements": {"summary": "The barrier for holes was compared with five measured junctions (Schafranek et al., 2011; Treske et al., 2015; Baniecki et al., 2017; Kim et al., 2019; Hoffmann et al., 2026), which are too few for a verdict. Two of the five are photoemission values that their authors think 0.3 and 0.4 eV too small, and two more junctions were left out since laboratories disagree. Its mean error was 0.58 eV in a value, more than the measured values' mean size of 0.34 eV, and 0.43 eV in a change between two junctions, which beats predicting no change (0.73 eV) only through one of the five. Two barriers calculated as 1.1 eV were measured as 0.16 and 0.30 eV, and one calculated as −0.54 eV as 0.15 eV. HSE06, which hadn't been chosen beforehand, did better on the same five, with 0.37 eV in a value and 0.16 eV in a change. The barrier for electrons did worse than predicting no change, with a mean error of 1.2 eV on six junctions, whose values were derived from valence offsets and gaps, or from tunnelling fits that their authors call underestimates (Kim et al., 2017 and 2019; Cho et al., 2021). Alloys and the gaps are unchecked.", "properties": {"barrier for holes": {"bar": "missed, with too few cases, an error in a change of 0.43 eV, against a bar of 0.35 and 0.73 for predicting no change, and an error in a value of 0.58 eV, against a bar of 0.17", "least_change_taken_as_resolved": "0.75 eV"}}, "failed": {"barrier for electrons": "an error in a change of 0.83 eV, against a bar of 0.13 and 0.27 for predicting no change"}}, "warnings": "An alloy is one small ordered cell, the interfaces are undoped, and the atoms don't vibrate. Whether a layer could be grown, or would relax its strain, separate or take another structure, is untested. Each bulk layer keeps a centre of inversion, so a ferroelectric is calculated unpolarised. The superlattice's free planes can polarise. In five junctions with a titanate, barring their moves in the plane changed the r²SCAN line-up by up to 0.05 eV. Relaxed in the DFT code's r²SCAN, eleven alloys' lattice constants lay from 0.1% below to 0.8% above the interpolated ones, so an alloy's strains can be out by that much. Two B cations in equal amounts are in rock-salt order, whose gap may be far from a random alloy's. The layers share an AO plane at one interface and a BO₂ plane at the other, and the barriers are the mean of the two. Those planes leave no charge even where the cations' valences differ, so any electron gas is left out.", "definitions": "The barrier for electrons is the second layer's conduction edge less the first's, and that for holes is the first's valence edge less the second's. Of the four methods, the last is the result, and the only one that the check against measurements speaks of. The substrate only sets the lattice in the plane. Strain is positive under tension, against a lattice that in an alloy is interpolated linearly between calculated ones.", "barriers_from_the_first_layer_into_the_second_eV": {"r²SCAN": {"electrons": -1.719, "holes": -0.579}, "HSE06": {"electrons": -1.875, "holes": -0.759}, "dielectric-dependent hybrid": {"electrons": -2.065, "holes": -1.054}, "that hybrid with spin–orbit coupling": {"electrons": -2.01, "holes": -0.973}}, "calculated_alignment": "straddling (type I)", "layers": [{"material": "Ba₀.₅Sr₀.₅HfO₃", "is_an_ordered_model_of_an_alloy": true, "strains_along_the_cell_vectors_in_the_plane_percent": [-2.33, -2.33], "principal_strains_in_the_plane_percent": [-2.33, -2.33], "strain_along_the_growth_percent": 2.04, "mean_bonds_A": {"Hf–O": 2.07}, "mean_B_O_B_angles_degrees": {"in the plane": 159.4, "across the plane": 180.0}, "electronic_permittivity_r2scan": 4.24, "share_of_exact_exchange": 0.236, "orbitals_of_the_edges_r2scan": {"valence": {"O 2p": 0.972, "Hf 5p": 0.009, "Hf 4f": 0.01, "Ba 5p": 0.009}, "conduction": {"O 2p": 0.022, "Hf 5d": 0.977}}, "gap_eV": {"r²SCAN": 4.515, "HSE06": 5.537, "dielectric-dependent hybrid": 6.166, "that hybrid with spin–orbit coupling": 6.011}, "structure_before_relaxing_A": {"symbols": ["O", "O", "O", "O", "O", "O", "O", "O", "O", "O", "O", "O", "Hf", "Hf", "Hf", "Hf", "Ba", "Sr", "Ba", "Sr"], "cell": [[5.708, 0.0, 0.0], [0.0, 5.708, 0.0], [0.0, 0.0, 8.381583]], "positions": [[1.2843, 1.5697, -0.209556], [4.1383, 1.2843, 0.209556], [1.5697, 4.4237, -0.209556], [4.4237, 4.1383, 0.209556], [0.285377, 0.0, 2.095396], [2.568623, 2.854, 2.095396], [1.5697, 1.2843, 4.400348], [4.4237, 1.5697, 3.981235], [1.2843, 4.1383, 4.400348], [4.1383, 4.4237, 3.981235], [-0.285377, 0.0, 6.286187], [3.139377, 2.854, 6.286187], [0.0, 0.0, 0.0], [2.854, 2.854, 0.0], [0.0, 0.0, 4.190792], [2.854, 2.854, 4.190792], [2.854, 0.0, 2.095396], [0.0, 2.854, 2.095396], [2.854, 0.0, 6.286187], [0.0, 2.854, 6.286187]]}, "structure_after_relaxing_A": {"symbols": ["O", "O", "O", "O", "O", "O", "O", "O", "O", "O", "O", "O", "Hf", "Hf", "Hf", "Hf", "Ba", "Sr", "Ba", "Sr"], "cell": [[5.708, 0.0, 0.0], [0.0, 5.708, 0.0], [0.0, -2.6e-05, 8.432947]], "positions": [[1.147875, 1.706099, 8.433148], [4.040652, 1.186652, -0.000172], [1.667348, 4.521322, 8.433119], [4.560125, 4.001875, -0.000201], [-0.000181, -6e-06, 2.108237], [2.854379, 2.853994, 2.108237], [1.667348, 1.186639, 4.216301], [4.560125, 1.706112, 4.216674], [1.147875, 4.001862, 4.216272], [4.040652, 4.521335, 4.216646], [5.708181, -1.9e-05, 6.32471], [2.853621, 2.853981, 6.32471], [-0.0, 0.0, -0.0], [2.854, 2.854, -0.0], [-0.0, -1.3e-05, 4.216473], [2.854, 2.853987, 4.216473], [2.854031, -6e-06, 2.108237], [-0.000121, 2.853994, 2.108237], [2.853969, -1.9e-05, 6.32471], [0.000121, 2.853981, 6.32471]]}}, {"material": "PbSnO₃", "is_an_ordered_model_of_an_alloy": false, "strains_along_the_cell_vectors_in_the_plane_percent": [-0.89, -0.89], "principal_strains_in_the_plane_percent": [-0.89, -0.89], "strain_along_the_growth_percent": 0.91, "mean_bonds_A": {"Sn–O": 2.063}, "mean_B_O_B_angles_degrees": {"in the plane": 158.8, "across the plane": 161.3}, "electronic_permittivity_r2scan": 5.58, "share_of_exact_exchange": 0.179, "orbitals_of_the_edges_r2scan": {"valence": {"O 2p": 0.786, "Pb 6s": 0.202, "Pb 6p": 0.005}, "conduction": {"O 2s": 0.126, "O 2p": 0.258, "Sn 5s": 0.563, "Pb 6s": 0.046, "Pb 6p": 0.008}}, "gap_eV": {"r²SCAN": 2.218, "HSE06": 2.903, "dielectric-dependent hybrid": 3.047, "that hybrid with spin–orbit coupling": 3.028}, "structure_before_relaxing_A": {"symbols": ["O", "O", "O", "O", "O", "O", "O", "O", "O", "O", "O", "O", "Sn", "Sn", "Sn", "Sn", "Pb", "Pb", "Pb", "Pb"], "cell": [[5.708, 0.0, 0.0], [0.0, 5.708, 0.0], [0.0, 0.0, 8.187581]], "positions": [[1.2843, 1.5697, -0.204701], [4.1383, 1.2843, 0.204701], [1.5697, 4.4237, -0.204701], [4.4237, 4.1383, 0.204701], [0.285384, 0.0, 2.046895], [2.568616, 2.854, 2.046895], [1.2843, 1.5697, 4.298492], [4.1383, 1.2843, 3.88909], [1.5697, 4.4237, 4.298492], [4.4237, 4.1383, 3.88909], [-0.285384, 0.0, 6.140686], [3.139384, 2.854, 6.140686], [0.0, 0.0, 0.0], [2.854, 2.854, 0.0], [0.0, 0.0, 4.093791], [2.854, 2.854, 4.093791], [2.854, 0.0, 2.046895], [0.0, 2.854, 2.046895], [2.854, 0.0, 6.140686], [0.0, 2.854, 6.140686]]}, "structure_after_relaxing_A": {"symbols": ["O", "O", "O", "O", "O", "O", "O", "O", "O", "O", "O", "O", "Sn", "Sn", "Sn", "Sn", "Pb", "Pb", "Pb", "Pb"], "cell": [[5.708, 0.0, 0.0], [0.0, 5.708, 0.0], [0.0, 0.0, 8.217787]], "positions": [[1.217461, 1.633133, 7.981324], [4.071461, 1.220867, 0.236463], [1.636539, 4.487133, 7.981324], [4.490539, 4.074867, 0.236463], [0.335128, 0.040196, 2.054447], [2.518872, 2.894196, 2.054447], [1.217461, 1.633133, 4.345356], [4.071461, 1.220867, 3.872431], [1.636539, 4.487133, 4.345356], [4.490539, 4.074867, 3.872431], [5.372872, -0.040196, 6.16334], [3.189128, 2.813804, 6.16334], [0.0, -0.0, -0.0], [2.854, 2.854, -0.0], [0.0, -0.0, 4.108893], [2.854, 2.854, 4.108893], [2.858887, -0.097074, 2.054447], [-0.004887, 2.756926, 2.054447], [2.849113, 0.097074, 6.16334], [0.004887, 2.951074, 6.16334]]}}], "superlattice": {"thicknesses_A": {"Ba₀.₅Sr₀.₅HfO₃": 23.2, "PbSnO₃": 26.7}, "atoms_held": [1, 3, 6, 8, 11, 14, 17, 20, 23, 26, 29, 31, 34, 36, 39, 42, 45, 48, 51, 53, 56, 59, 63, 66, 70, 73, 76, 79, 82, 85, 89, 92, 95, 98, 102, 105, 108, 111, 115, 118], "structure_before_relaxing_A": {"symbols": ["O", "O", "O", "O", "O", "O", "O", "O", "O", "O", "O", "O", "O", "O", "O", "O", "O", "O", "O", "O", "O", "O", "O", "O", "O", "O", "O", "O", "O", "O", "O", "O", "O", "Hf", "Hf", "Hf", "Hf", "Hf", "Hf", "Hf", "Hf", "Hf", "Hf", "Hf", "Ba", "Ba", "Ba", "Sr", "Sr", "Sr", "Ba", "Ba", "Sr", "Sr", "Sr", "O", "O", "O", "O", "O", "O", "O", "O", "O", "O", "O", "O", "O", "O", "O", "O", "O", "O", "O", "O", "O", "O", "O", "O", "O", "O", "O", "O", "O", "O", "O", "O", "O", "O", "O", "O", "O", "O", "O", "Sn", "Sn", "Sn", "Sn", "Sn", "Sn", "Sn", "Sn", "Sn", "Sn", "Sn", "Sn", "Sn", "Pb", "Pb", "Pb", "Pb", "Pb", "Pb", "Pb", "Pb", "Pb", "Pb", "Pb", "Pb", "Pb"], "cell": [[5.708, 0.0, 0.0], [0.0, 5.708, 0.0], [0.0, -7.1e-05, 49.898412]], "positions": [[1.147875, 1.706125, 0.000201], [1.147875, 1.706099, 8.433148], [1.147875, 1.706073, 16.866095], [4.040652, 1.186626, 8.432775], [4.040652, 1.1866, 16.865722], [1.667348, 4.521348, 0.000172], [1.667348, 4.521322, 8.433119], [1.667348, 4.521296, 16.866066], [4.560125, 4.001849, 8.432746], [4.560125, 4.001823, 16.865693], [5.707819, 5.707994, 2.108237], [5.707819, 5.707968, 10.541184], [5.707819, 5.707942, 18.974131], [2.854379, 2.853994, 2.108237], [2.854379, 2.853968, 10.541184], [2.854379, 2.853942, 18.974131], [1.667348, 1.186639, 4.216301], [1.667348, 1.186613, 12.649248], [1.667348, 1.186587, 21.082195], [4.560125, 1.706112, 4.216674], [4.560125, 1.706086, 12.649621], [4.560125, 1.70606, 21.082568], [1.147875, 4.001862, 4.216272], [1.147875, 4.001836, 12.649219], [1.147875, 4.00181, 21.082166], [4.040652, 4.521335, 4.216646], [4.040652, 4.521309, 12.649593], [4.040652, 4.521283, 21.08254], [0.000181, 5.707981, 6.32471], [0.000181, 5.707955, 14.757657], [2.853621, 2.853981, 6.32471], [2.853621, 2.853955, 14.757657], [2.853621, 2.853929, 23.190604], [0.0, -0.0, 0.0], [0.0, 5.707974, 8.432947], [0.0, 5.707948, 16.865894], [2.854, 2.853974, 8.432947], [2.854, 2.853948, 16.865894], [0.0, 5.707987, 4.216473], [0.0, 5.707961, 12.64942], [0.0, 5.707935, 21.082367], [2.854, 2.853987, 4.216473], [2.854, 2.853961, 12.64942], [2.854, 2.853935, 21.082367], [2.854031, 5.707994, 2.108237], [2.854031, 5.707968, 10.541184], [2.854031, 5.707942, 18.974131], [5.707879, 2.853994, 2.108237], [5.707879, 2.853968, 10.541184], [5.707879, 2.853942, 18.974131], [2.853969, 5.707981, 6.32471], [2.853969, 5.707955, 14.757657], [0.000121, 2.853981, 6.32471], [0.000121, 2.853955, 14.757657], [0.000121, 2.853929, 23.190604], [1.217461, 1.633062, 25.008588], [1.217461, 1.633062, 33.226375], [1.217461, 1.633062, 41.444162], [4.071461, 1.220796, 25.481514], [4.071461, 1.220796, 33.699301], [4.071461, 1.220796, 41.917088], [4.071461, 1.220867, 0.236463], [1.636539, 4.487062, 25.008588], [1.636539, 4.487062, 33.226375], [1.636539, 4.487061, 41.444162], [4.490539, 4.074796, 25.481514], [4.490539, 4.074796, 33.699301], [4.490539, 4.074796, 41.917088], [4.490539, 4.074867, 0.236463], [0.335128, 0.040125, 27.299498], [0.335128, 0.040125, 35.517285], [0.335128, 0.040125, 43.735072], [2.518872, 2.894124, 27.299498], [2.518872, 2.894124, 35.517285], [2.518872, 2.894124, 43.735072], [1.217461, 1.633062, 29.590407], [1.217461, 1.633062, 37.808194], [1.217461, 1.633062, 46.025981], [4.071461, 1.220796, 29.117482], [4.071461, 1.220796, 37.335269], [4.071461, 1.220796, 45.553056], [1.636539, 4.487062, 29.590407], [1.636539, 4.487062, 37.808194], [1.636539, 4.487062, 46.025981], [4.490539, 4.074796, 29.117482], [4.490539, 4.074796, 37.335269], [4.490539, 4.074796, 45.553056], [5.372872, 5.667733, 23.190604], [5.372872, 5.667733, 31.408391], [5.372872, 5.667733, 39.626178], [5.372872, 5.667733, 47.843965], [3.189128, 2.813733, 31.408391], [3.189128, 2.813733, 39.626178], [3.189128, 2.813733, 47.843965], [0.0, 5.707928, 25.245051], [0.0, 5.707929, 33.462838], [0.0, 5.707928, 41.680625], [2.854, 2.853928, 25.245051], [2.854, 2.853928, 33.462838], [2.854, 2.853929, 41.680625], [2.854, 2.854, 0.0], [0.0, 5.707928, 29.353944], [0.0, 5.707929, 37.571731], [0.0, 5.707928, 45.789518], [2.854, 2.853928, 29.353944], [2.854, 2.853928, 37.571731], [2.854, 2.853929, 45.789518], [2.858887, 5.610854, 27.299498], [2.858887, 5.610854, 35.517285], [2.858887, 5.610855, 43.735072], [5.703113, 2.756854, 27.299498], [5.703113, 2.756854, 35.517285], [5.703113, 2.756854, 43.735072], [2.849113, 0.097003, 23.190604], [2.849113, 0.097003, 31.408391], [2.849113, 0.097003, 39.626178], [2.849113, 0.097003, 47.843965], [0.004887, 2.951003, 31.408391], [0.004887, 2.951003, 39.626178], [0.004887, 2.951002, 47.843965]]}, "structure_after_relaxing_A": {"symbols": ["O", "O", "O", "O", "O", "O", "O", "O", "O", "O", "O", "O", "O", "O", "O", "O", "O", "O", "O", "O", "O", "O", "O", "O", "O", "O", "O", "O", "O", "O", "O", "O", "O", "Hf", "Hf", "Hf", "Hf", "Hf", "Hf", "Hf", "Hf", "Hf", "Hf", "Hf", "Ba", "Ba", "Ba", "Sr", "Sr", "Sr", "Ba", "Ba", "Sr", "Sr", "Sr", "O", "O", "O", "O", "O", "O", "O", "O", "O", "O", "O", "O", "O", "O", "O", "O", "O", "O", "O", "O", "O", "O", "O", "O", "O", "O", "O", "O", "O", "O", "O", "O", "O", "O", "O", "O", "O", "O", "O", "Sn", "Sn", "Sn", "Sn", "Sn", "Sn", "Sn", "Sn", "Sn", "Sn", "Sn", "Sn", "Sn", "Pb", "Pb", "Pb", "Pb", "Pb", "Pb", "Pb", "Pb", "Pb", "Pb", "Pb", "Pb", "Pb"], "cell": [[5.708, 0.0, 0.0], [0.0, 5.708, 0.0], [0.0, -7.1e-05, 49.898412]], "positions": [[1.243926, 1.654278, -0.027716], [1.147875, 1.706099, 8.433148], [1.145889, 1.708607, 16.851663], [4.040652, 1.186626, 8.432775], [4.047646, 1.198485, 16.892753], [1.640707, 4.488744, -0.103307], [1.667348, 4.521322, 8.433119], [1.669143, 4.527997, 16.848167], [4.560125, 4.001849, 8.432746], [4.551889, 4.010961, 16.876859], [5.795853, 5.718434, 2.119042], [5.707819, 5.707968, 10.541184], [5.754159, 5.669941, 18.980321], [2.71073, 2.875317, 2.124456], [2.854379, 2.853968, 10.541184], [2.771756, 2.868189, 18.980558], [1.665431, 1.182594, 4.25603], [1.667348, 1.186613, 12.649248], [1.677116, 1.18184, 21.17605], [4.54273, 1.694395, 4.171965], [4.560125, 1.706086, 12.649621], [4.581267, 1.729285, 20.934985], [1.135823, 3.997083, 4.285488], [1.147875, 4.001836, 12.649219], [1.143413, 4.000759, 21.135397], [4.044577, 4.512129, 4.185473], [4.040652, 4.521309, 12.649593], [4.018556, 4.547829, 21.069636], [-0.023975, 5.729017, 6.329166], [0.000181, 5.707955, 14.757657], [2.888145, 2.851625, 6.325473], [2.853621, 2.853955, 14.757657], [3.055953, 2.760723, 23.172854], [0.004216, 0.018266, 0.026317], [0.0, 5.707974, 8.432947], [0.003071, 5.710366, 16.866308], [2.854, 2.853974, 8.432947], [2.848118, 2.859133, 16.867958], [0.00378, 5.705685, 4.223268], [0.0, 5.707961, 12.64942], [1e-05, 5.716992, 21.082578], [2.840926, 2.854767, 4.219159], [2.854, 2.853961, 12.64942], [2.867843, 2.860056, 21.087276], [2.861616, 5.712465, 2.09905], [2.854031, 5.707968, 10.541184], [2.856577, 5.722037, 18.987537], [5.726834, 2.842346, 2.136853], [5.707879, 2.853968, 10.541184], [5.732647, 2.880873, 18.954811], [2.854882, 5.701432, 6.324248], [2.853969, 5.707955, 14.757657], [-0.016974, 2.838968, 6.329008], [0.000121, 2.853955, 14.757657], [-0.010753, 2.875712, 23.146424], [1.155263, 1.676193, 25.064386], [1.217461, 1.633062, 33.226375], [1.219606, 1.633132, 41.452691], [4.028504, 1.160035, 25.405501], [4.071461, 1.220796, 33.699301], [4.071656, 1.221208, 41.906173], [4.117286, 1.284146, 0.131888], [1.649061, 4.485314, 24.999067], [1.636539, 4.487062, 33.226375], [1.636832, 4.487547, 41.457766], [4.539951, 4.003216, 25.331197], [4.490539, 4.074796, 33.699301], [4.494159, 4.074095, 41.911023], [4.502897, 4.072977, 0.209368], [0.309655, -0.007547, 27.284493], [0.335128, 0.040125, 35.517285], [0.321079, 0.051518, 43.735726], [2.542645, 2.927523, 27.28388], [2.518872, 2.894124, 35.517285], [2.532952, 2.891123, 43.736532], [1.206621, 1.636961, 29.5494], [1.217461, 1.633062, 37.808194], [1.183712, 1.670594, 46.003865], [4.050904, 1.197249, 29.121383], [4.071461, 1.220796, 37.335269], [4.025033, 1.174713, 45.620158], [1.647972, 4.49468, 29.565146], [1.636539, 4.487062, 37.808194], [1.690452, 4.538162, 45.980636], [4.499751, 4.05765, 29.133283], [4.490539, 4.074796, 37.335269], [4.534152, 4.031206, 45.600308], [5.483937, 5.741557, 23.173862], [5.379455, 5.666809, 31.404526], [5.372872, 5.667733, 39.626178], [5.439923, 5.648462, 47.830296], [3.182499, 2.805063, 31.404759], [3.189128, 2.813733, 39.626178], [3.156631, 2.829714, 47.843175], [0.008335, 5.692679, 25.223617], [0.0, 5.707929, 33.462838], [-0.003685, 5.709291, 41.677576], [2.846435, 2.830111, 25.22158], [2.854, 2.853928, 33.462838], [2.859558, 2.854602, 41.678833], [2.866654, 2.879525, 0.036359], [-0.009033, 5.702925, 29.345648], [0.0, 5.707929, 37.571731], [0.009348, 5.706319, 45.789035], [2.858818, 2.846788, 29.346916], [2.854, 2.853928, 37.571731], [2.848221, 2.857736, 45.79341], [2.827705, 5.578735, 27.297756], [2.858887, 5.610854, 35.517285], [2.844269, 5.608331, 43.736524], [5.72951, 2.758267, 27.245861], [5.703113, 2.756854, 35.517285], [5.722427, 2.752815, 43.736793], [2.924772, 0.04931, 23.180721], [2.851612, 0.095783, 31.401271], [2.849113, 0.097003, 39.626178], [2.895873, 0.114327, 47.819586], [0.000313, 2.949866, 31.394694], [0.004887, 2.951003, 39.626178], [-0.051434, 2.959616, 47.890372]]}}, "run_times": ["r²SCAN relaxation of a strained layer in the DFT code, 4 runs (20 atoms): 46 to 87 s each on 16 vCPUs (AMD EPYC, Intel Xeon).", "r²SCAN bands and permittivity of a strained layer in the DFT code, 2 runs (20 atoms): 63 to 230 s each on 16 vCPUs (AMD EPYC, Intel Xeon).", "r²SCAN, HSE06, dielectric-dependent hybrid and spin–orbit levels of a strained layer in the DFT code, 2 runs (20 atoms): 181 to 420 s each on 16 vCPUs (AMD EPYC, Intel Xeon).", "r²SCAN relaxation of the superlattice (120 atoms): 316 s on 16 vCPUs (Intel Xeon)."]}